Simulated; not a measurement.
{"material": "amorphous In₅₆Sn₂₆Si₁₈ oxide", "nominal_atomic_percent": {"In": 20.59, "O": 63.24, "Si": 6.62, "Sn": 9.56}, "how_its_cells_were_made": "The learned potential PET-MAD-S 1.6 cooled 6 melts of about 99 atoms (starting temperature 3200 to 4000 K) at 70 to 89 K/ps, with its pressure corrected to DFT's, to 45% of their starting temperature, and then to 300 K in a few ps. VASP, in r²SCAN+rVV10 without spin, then relaxed each glass's atoms and volume at 0 K. Springs kept the hot anions from pairing. So fast a quench leaves more disorder than a real glass has, and the composition may really crystallise or unmix.", "cell": "Number 2 of 6. One cell's values scatter about the glass's.", "atoms_in_the_cell": {"In": 20, "O": 62, "Si": 6, "Sn": 10}, "structure": {"method": "A learned potential's quench, last relaxed in r²SCAN+rVV10 by our DFT code.", "cubic_cell_side_angstrom": 10.744, "positions_angstrom": {"In": [[1.32, 9.66, 9.01], [3.71, 0.75, 7.63], [9.33, 7.48, 8.67], [6.12, 8.39, 4.74], [10.18, 4.15, 6.64], [1.86, 6.88, 3.17], [3.94, 3.53, 10.03], [8.47, 10.18, 6.64], [9.73, 5.87, 0.79], [0.19, 0.81, 2.62], [0.75, 2.5, 9.5], [7.65, 0.4, 2.75], [6.34, 5.77, 10.14], [5.24, 2.64, 2.11], [5.99, 8.62, 8.29], [4.03, 8.57, 0.7], [3.12, 3.43, 4.47], [7.09, 4.69, 4.74], [7.27, 8.43, 1.04], [3.54, 0.16, 3.65]], "O": [[1.44, 0.3, 1.12], [6.45, 6.47, 3.74], [7.64, 10.45, 0.56], [8.15, 4.89, 10.52], [4.6, 6.96, 5.9], [8.91, 2.94, 7.64], [6.81, 4.97, 6.78], [10.09, 0.35, 5.73], [0.89, 4.1, 8.18], [3.34, 2.14, 2.88], [0.57, 5.72, 2.06], [3.82, 10.49, 1.55], [6.69, 9.26, 2.89], [7.8, 10.44, 8.67], [7.16, 8.37, 6.6], [2.92, 4.86, 2.88], [9.21, 4.2, 4.73], [2.33, 2.48, 0.36], [4.31, 1.22, 5.59], [5.54, 4.15, 8.81], [9.6, 7.83, 4.37], [8.84, 4.18, 2.23], [2.55, 5.06, 10.66], [9.72, 1.4, 0.7], [4.08, 9.17, 4.6], [9.47, 10.02, 2.76], [5.09, 6.78, 8.77], [5.35, 4.11, 3.67], [5.7, 7.07, 0.95], [3.88, 3.97, 6.34], [1.76, 0.29, 7.06], [5.64, 1.37, 8.19], [2.87, 2.68, 8.33], [9.86, 6.18, 6.95], [6.84, 10.71, 5.48], [9.05, 7.6, 1.77], [10.71, 6.37, 9.75], [5.79, 1.15, 3.58], [1.67, 7.85, 7.73], [4.14, 9.4, 7.47], [0.01, 0.72, 8.93], [9.96, 8.86, 7.28], [3.71, 7.39, 2.45], [5.45, 9.53, 10.13], [1.54, 0.7, 4.33], [9.14, 1.81, 3.47], [2.93, 5.4, 7.94], [1.8, 6.73, 5.25], [7.51, 2.23, 9.71], [5.17, 4.47, 0.91], [4.63, 1.66, 0.18], [6.65, 2.59, 5.76], [0.77, 8.51, 2.62], [10.26, 9.03, 10.02], [10.62, 3.78, 0.21], [1.3, 9.19, 5.44], [1.51, 3.61, 5.88], [2.86, 0.22, 9.7], [7.58, 7.56, 9.73], [7.11, 2.09, 1.53], [0.49, 3.1, 3.0], [2.43, 8.11, 10.26]], "Si": [[2.89, 0.77, 0.53], [9.94, 8.46, 2.9], [5.9, 1.25, 5.21], [0.91, 0.03, 5.7], [2.36, 3.92, 7.28], [9.63, 3.35, 3.39]], "Sn": [[3.08, 8.27, 6.15], [0.07, 7.61, 5.94], [1.54, 4.08, 1.49], [4.91, 5.51, 7.22], [1.88, 6.45, 9.33], [6.97, 2.99, 7.78], [4.95, 5.81, 2.5], [9.29, 10.73, 10.07], [6.24, 0.65, 10.03], [8.56, 3.04, 0.53]]}}, "density": {"method": "The volume that VASP's r²SCAN+rVV10 gave after the learned potential's quench.", "known_error": "It was 4% from the measured density (root mean square) in 45 oxide glasses and dense films.", "g_per_cm3": 6.22}, "thermal_conductivity": {"method": "Calculated by the harmonic theory of Allen and Feldman, in r²SCAN+rVV10 without spin, by our plane-wave PAW DFT code. That relaxed the cell's atoms again at its volume, to 0.003 eV/Å, and found its force constants by perturbation theory, at 500 eV and Γ. They were interpolated to 4×4×4 wavevectors, with the long-ranged forces of the Born charges. A mode's diffusivity sums its couplings to the others by the heat flux, and we gave that sum's delta function a Gaussian's standard deviation of 1.2 meV, which is four spacings of the lower half of the modes. The modes have Bose–Einstein statistics, and the structure is frozen at every temperature. Anharmonicity, the long free paths of sound waves, any electrons' heat and a film's interfaces are left out.", "known_error": "It usually reads low, and it failed its check on films. For about 55 bulk oxide glasses at room temperature, it gave a median 0.8 of the measured value, and 0.65 to 1.1 for eight in ten. About a quarter of those were measured as diffusivities, which we multiplied by our own heat capacities. For 19 oxide and nitride films the median was 0.8 too, but that range was 0.5 to 1.6, and it predicted the changes between one laboratory's films no better than assuming none. In–Zn and In–Ga–Zn oxides read 0.45 to 0.75, and no oxide of Hf or Zr could be checked. Other temperatures are nearly unchecked, and the cold values can be much lower still, as Si₃N₄'s was at 100 K.", "at_300_k_w_per_m_k": 0.702, "along_x_y_and_z_at_300_k_w_per_m_k": [0.713, 0.72, 0.673], "by_temperature_w_per_m_k": {"100 K": 0.396, "150 K": 0.517, "200 K": 0.601, "250 K": 0.66, "300 K": 0.702, "400 K": 0.753, "500 K": 0.782, "600 K": 0.799}}, "dielectric_response": {"method": "Perturbation theory in r²SCAN+rVV10 by our DFT code, on a shifted 2×2×2 mesh, with the ions' part from the harmonic modes at Γ. One soft mode can dominate that part in a cell.", "known_error": "These weren't themselves checked against measurements. In 356 oxide cells both constants were a median 2% above those of a method in VASP, whose static constant erred by about 25% against measured oxides. That one was 1.6 to 1.8 times too high for five of nine films with much La or Zr, and only 0.4 to 0.6 of the four highest measured constants, those of Nb₂O₅, SrTa₂O₆, LaLuO₃ and a bismuth borate.", "electronic_dielectric_constant": 4.01, "static_dielectric_constant": 13.8, "mean_born_charges_e": {"In": 3.34, "O": -2.04, "Si": 3.37, "Sn": 3.96}}, "run_times": ["r²SCAN+rVV10 relaxation, perturbation theory with a field and Allen–Feldman sums in our DFT code (98 atoms): 659 s on 16 vCPUs (AMD EPYC)."]}